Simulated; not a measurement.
{"formula": "PbTiO3", "space_group": "P4mm", "property": "a dopant's or impurity's charge states, levels and formation energy", "of": {"defect": "Cr on Ti's site"}, "series": ["Guests on Ti's site in PbTiO3 (P4mm)", "Cr on Ti's site in different crystals"], "results": {"r²SCAN": {"method": {"name": "r²SCAN supercell at one k-point, searched from several starting structures in PBEsol, corrected for its size, and set against HSE06's band edges, with the energies of the states that are stable or nearly so from a larger supercell of 115 atoms", "program": "VASP 6.6.1 for the supercells and the alignment of the band edges, and our DFT code for the host's permittivities, gap in HSE06 and competing phases, with our own scripts for the search, the relaxations and the size correction", "known_error": "As it's run here, against 45 measured levels of 3d metals on a site (19 in Si or Ge), this method was 0.21 eV off on average, or 17% of the gap (101% at worst), and mostly too high, where guessing mid-gap is 24% off. Any that it didn't find in the gap (8) count as at its edge. That missed our pass mark, since it often mistook the change from one guest to another. As it's run here, 30 levels of 3d metals were 0.19 eV from measured ones on average, or 22% of their mean depth, and mostly too high. Any that it didn't find in the gap (1) count as at its edge. The tests of the method as it's run here weren't blind: the calculation, and our rules for which values count, were refined after results on those cases had been seen, though nothing was fitted to them. With earlier builds and no larger supercell, a blind test passed our mark on 28 levels of Ti to Cu, nearly all in tetrahedral semiconductors, whose depths were 0.18 eV from measured ones on average (21% of the mean depth), though both in gaps of over 3.5 eV were 0.8 eV too high. Formation energies were checked only for 8 interstitial 3d metals in Si, and were 0.43 eV (16%) from measured ones on average, and mostly too low.", "formation_energies": "They are VASP's, all raised by 0.11 eV, which is our DFT code's difference from it on single points at a charge of −1, each with its own elements. That is because VASP's PAW files here are lighter."}, "values": {"host_band_gap_in_HSE06_eV": 3.06, "stable_charges": [2, 1, 0, -1], "further_charges_may_be_stable": true, "transition_levels": [{"charges": "+2/+1", "above_valence_band_eV": 0.23, "below_conduction_band_eV": 2.83}, {"charges": "+1/0", "above_valence_band_eV": 0.94, "below_conduction_band_eV": 2.12}, {"charges": "0/-1", "above_valence_band_eV": 1.33, "below_conduction_band_eV": 1.73}], "formation_energy_with_fermi_level_at_valence_band_top_eV": {"+2": -0.49, "+1": -0.27, "0": 0.67, "-1": 2.0}, "formation_energy_with_fermi_level_in_mid_gap_eV": null, "growth_for_these_energies": {"favours_the_defect": "most", "chemical_potentials_from_elements_at_0_K_eV": {"Cr": -3.9, "Ti": -7.27}, "in_equilibrium_with": ["solid PbO from the Materials Project", "solid Pb₂CrO₅ from the Materials Project", "solid Cr₂O₃ from the Materials Project"]}, "unpaired_electrons": {"+2": 0, "+1": 1, "0": 2, "-1": 3}, "capture_of_a_carrier": {"charge_before": 0, "captures": "electron", "zero_phonon_line_eV": 1.73, "relaxation_energy_eV": 1.02, "mean_phonon_energy_meV": null, "huang_rhys_factor": null, "classical_barrier_to_nonradiative_capture_eV": 0.12, "emission_peak_if_radiative_eV": 0.71, "emission_width_at_300_K_eV": null}}, "bader_charges": {"method": "Bader's partition of r²SCAN's density in our DFT code, on VASP's structures and spins, in units of e. They are usually much smaller than formal charges.", "by_the_cell's_charge": {"+2": {"guest": 2.24, "atom_that_it_replaces": 2.28, "nearest_neighbours": [{"element": "O", "count": 5, "mean_charge": -1.06, "in_the_perfect_crystal": -1.25}]}, "+1": {"guest": 2.16, "atom_that_it_replaces": 2.28, "nearest_neighbours": [{"element": "O", "count": 5, "mean_charge": -1.12, "in_the_perfect_crystal": -1.25}]}, "0": {"guest": 2.03, "atom_that_it_replaces": 2.28, "nearest_neighbours": [{"element": "O", "count": 5, "mean_charge": -1.2, "in_the_perfect_crystal": -1.25}]}, "−1": {"guest": 1.85, "atom_that_it_replaces": 2.28, "nearest_neighbours": [{"element": "O", "count": 5, "mean_charge": -1.26, "in_the_perfect_crystal": -1.25}]}}}, "second_code": {"method": "Our DFT code repeated the stable states in r²SCAN as single points on VASP's structures and spins, with its own PAW files and its own energies of the elements. It then searched each for a lower electronic state, with the spin free and the atoms held. The structures, the band edges, any change in a larger supercell and any hydrogen-like estimate are taken from the first calculation, so those aren't checked.", "levels_above_valence_band": {"(+2/+1)": {"VASP_eV": 0.23, "dft_eV": 0.21, "difference_as_percent_of_the_gap": -0.7}, "(+1/0)": {"VASP_eV": 0.94, "dft_eV": 0.95, "difference_as_percent_of_the_gap": 0.3}, "(0/−1)": {"VASP_eV": 1.33, "dft_eV": 1.31, "difference_as_percent_of_the_gap": -0.5}}, "search_by_charge": {"+2": "It found no state more than 0.05 eV lower.", "+1": "It found no state more than 0.05 eV lower.", "0": "It found no state more than 0.05 eV lower.", "−1": "It found no state more than 0.05 eV lower."}}, "g0w0": {"method": "Our DFT code ran G₀W₀ from r²SCAN, without spin–orbit coupling, on the host's own cell, with a k-mesh of 4×4×3, and on the defect's closed shells, with the supercell's 60 sites and one k-point. A closed shell's quasiparticle gives the level with the atoms held, and our own code corrects that for the cell's size, taking its charge as a point. VASP's energy of the relaxation that follows is added where an electron leaves, and subtracted where one arrives. A level that takes several electrons at once is the mean of its steps. These levels weren't converged in the cell's size or checked against measurements, and a d or f level can depend strongly on the functional from which G₀W₀ starts.", "host's_gap_eV": 3.33, "levels": {"(+2/+1)": {"r²SCAN's_level_as_percent_of_HSE06's_gap": 7, "G₀W₀'s_level_above_its_valence_band_eV": 0.41, "as_percent_of_its_gap": 12, "steps": [{"from_charge": 2, "to_charge": 1, "G₀W₀'s_level_with_the_atoms_held_eV": 1.0, "r²SCAN's_relaxation_energy_eV": 0.55, "change_in_a_larger_supercell_eV": -0.03}]}}}}, "HSE06": {"method": {"name": "HSE06 supercell at one k-point, with the atoms relaxed from where r²SCAN left them after a search in PBEsol, and corrected for its size, with r²SCAN's changes of energy in a larger supercell of 115 atoms", "program": "Our DFT code, after the semilocal runs in VASP 6.6.1, with our own scripts for the search, the relaxations and the size correction", "known_error": "As it's run here, against 45 measured levels of 3d metals on a site (19 in Si or Ge), this method was 0.18 eV off on average, or 16% of the gap (101% at worst), where guessing mid-gap is 24% off. Any that it didn't find in the gap (7) count as at its edge. That missed our pass mark, since it often mistook the change from one guest to another. As it's run here, 30 levels of 3d metals were 0.18 eV from measured ones on average, or 21% of their mean depth. Any that it didn't find in the gap (5) count as at its edge. The tests of the method as it's run here weren't blind: the calculation, and our rules for which values count, were refined after results on those cases had been seen, though nothing was fitted to them."}, "values": {"host_band_gap_eV": 3.12, "stable_charges": [1, 0, -1], "further_charges_may_be_stable": true, "transition_levels": [{"charges": "+1/0", "above_valence_band_eV": 0.57, "below_conduction_band_eV": 2.54}, {"charges": "0/-1", "above_valence_band_eV": 1.04, "below_conduction_band_eV": 2.07}], "capture_of_a_carrier": {"charge_before": 0, "captures": "electron", "zero_phonon_line_eV": 2.07, "relaxation_energy_eV": 1.25, "mean_phonon_energy_meV": 84, "huang_rhys_factor": null, "classical_barrier_to_nonradiative_capture_eV": 0.14, "emission_peak_if_radiative_eV": 0.83, "emission_width_at_300_K_eV": 0.79}}}, "DD-RSH-CAM": {"method": {"name": "DD-RSH-CAM supercell at one k-point, with the atoms relaxed from where r²SCAN left them after a search in PBEsol, and corrected for its size, with r²SCAN's changes of energy in a larger supercell of 115 atoms", "program": "Our DFT code, after the semilocal runs in VASP 6.6.1, with our own scripts for the search, the relaxations and the size correction", "known_error": "As it's run here, against 42 measured levels of 3d metals on a site (19 in Si or Ge), this method was 0.23 eV off on average, or 19% of the gap (89% at worst), where guessing mid-gap is 24% off. Any that it didn't find in the gap (7) count as at its edge. That missed our pass mark, since it often mistook the change from one guest to another. It gave no value for 3 more. As it's run here, 27 levels of 3d metals were 0.44 eV from measured ones on average, or 51% of their mean depth. We count that as a miss. Any that it didn't find in the gap (7) count as at its edge. It gave no value for 3 more, which may be the harder ones. The tests of the method as it's run here weren't blind: the calculation, and our rules for which values count, were refined after results on those cases had been seen, though nothing was fitted to them."}, "values": {"host_band_gap_eV": 3.86, "stable_charges": [1, 0, -1], "further_charges_may_be_stable": true, "transition_levels": [{"charges": "+1/0", "above_valence_band_eV": 0.08, "below_conduction_band_eV": 3.78}, {"charges": "0/-1", "above_valence_band_eV": 0.62, "below_conduction_band_eV": 3.24}], "capture_of_a_carrier": {"charge_before": 0, "captures": "electron", "zero_phonon_line_eV": 3.24, "relaxation_energy_eV": 1.4, "mean_phonon_energy_meV": 88, "huang_rhys_factor": null, "classical_barrier_to_nonradiative_capture_eV": 0.6, "emission_peak_if_radiative_eV": 1.84, "emission_width_at_300_K_eV": 0.85}}}}, "agreement": "The functionals r²SCAN, HSE06 and DD-RSH-CAM agree that this defect can turn positive (a donor level) or negative (an acceptor level), but not on its charges: in r²SCAN it is stable at a charge of +2, +1, 0 and −1; in HSE06 and DD-RSH-CAM at +1, 0 and −1. A level counts here however deep it is, and needn't dope the crystal. Further charges may be stable in each. Of the levels that can be compared, (+1/0) differs most: r²SCAN, HSE06 and DD-RSH-CAM put it 31%, 18% and 2% of the way up their gaps, and differ by 29% of the gap. These results aren't independent: the hybrids start from r²SCAN's structures and spins, or from each other's, and try no other charge, and r²SCAN takes HSE06's band edges.", "explaining_quantities": {"about": "These are for the first supercell, and the charges that came out stable, except those whose energy is only an estimate. Each functional relaxes from the last one's structure, and stops once it's predicted to gain under 8 meV more (16 in r²SCAN, after its first step), so distances may be a few hundredths of an Å off its own minimum, or still the last one's. One k-point can split bonds that should be equal, by as much as 6% for a soft centre in a narrow gap, and so a splitting of that size doesn't show a real distortion. A guest's move off its site may be false too. Orbitals are Kohn–Sham ones at the supercell's one k-point, which misses the band edges, and count from that functional's own valence-band top with no correction for the cell's charge, so they aren't transition levels. The nearest atoms needn't all be bonded.", "host_band_edges_on_r²SCAN's_structure_with_the_mean_potentials_aligned": {"r²SCAN": {"valence_band_top_eV": 0.0, "conduction_band_bottom_eV": 2.14}, "HSE06": {"valence_band_top_eV": -0.37, "conduction_band_bottom_eV": 2.69}}, "host_static_permittivity_in_r²SCAN_principal_values": [16.8, 52.2, 52.2], "r²SCAN": {"moments_and_shares": "within VASP's atomic spheres", "nearest_atoms_of_the_replaced_atom_Å": {"O": [1.76, 1.97, 1.97, 1.97, 1.97]}, "by_charge": {"+2": {"nearest_atoms_Å": {"O": [1.61, 1.82, 1.82, 1.83, 1.83]}, "guest_off_its_site_Å": 0.06, "largest_move_of_a_host_atom_Å": 0.21, "the_cell's_moment_μB": 0, "highest_filled_orbital": {"eV": -0.53, "percent_on_the_guest": 2}, "lowest_empty_orbital": {"eV": 0.42, "percent_on_the_guest": 66}}, "+1": {"nearest_atoms_Å": {"O": [1.6, 1.88, 1.88, 1.88, 1.88]}, "guest_off_its_site_Å": 0.01, "largest_move_of_a_host_atom_Å": 0.17, "the_cell's_moment_μB": 1, "moment_on_the_guest_μB": 1.01, "highest_filled_orbital": {"eV": -0.22, "percent_on_the_guest": 43}, "lowest_empty_orbital": {"eV": 0.93, "percent_on_the_guest": 66}}, "0": {"no_atom_moved_in_this_functional": true, "nearest_atoms_Å": {"O": [1.71, 1.89, 1.89, 1.97, 1.97]}, "guest_off_its_site_Å": 0.08, "largest_move_of_a_host_atom_Å": 0.13, "the_cell's_moment_μB": 2, "moment_on_the_guest_μB": 1.83, "highest_filled_orbital": {"eV": 0.42, "percent_on_the_guest": 61}, "lowest_empty_orbital": {"eV": 1.32, "percent_on_the_guest": 68}}, "-1": {"nearest_atoms_Å": {"O": [1.88, 1.98, 1.98, 1.99, 1.99]}, "guest_off_its_site_Å": 0.17, "largest_move_of_a_host_atom_Å": 0.16, "the_cell's_moment_μB": 3, "moment_on_the_guest_μB": 2.57, "highest_filled_orbital": {"eV": 0.57, "percent_on_the_guest": 66}, "lowest_empty_orbital": {"eV": 2.18, "percent_on_the_guest": 2}}}}, "HSE06": {"moments_and_shares": "Hirshfeld's and Voronoi's, in our DFT code", "nearest_atoms_of_the_replaced_atom_Å": {"O": [1.72, 1.98, 1.98, 1.98, 1.98]}, "by_charge": {"+1": {"nearest_atoms_Å": {"O": [1.57, 1.88, 1.88, 1.88, 1.88]}, "guest_off_its_site_Å": 0.03, "largest_move_of_a_host_atom_Å": 0.19, "the_cell's_moment_μB": 1, "moment_on_the_guest_μB": 1.04, "highest_filled_orbital": {"eV": -0.48, "percent_on_the_guest": 2}, "lowest_empty_orbital": {"eV": 1.9, "percent_on_the_guest": 60}}, "0": {"nearest_atoms_Å": {"O": [1.67, 1.9, 1.9, 1.98, 1.99]}, "guest_off_its_site_Å": 0.06, "largest_move_of_a_host_atom_Å": 0.11, "the_cell's_moment_μB": 2, "moment_on_the_guest_μB": 1.9, "highest_filled_orbital": {"eV": -0.38, "percent_on_the_guest": 31}, "lowest_empty_orbital": {"eV": 2.36, "percent_on_the_guest": 61}}, "-1": {"nearest_atoms_Å": {"O": [1.87, 1.99, 2.0, 2.0, 2.0]}, "guest_off_its_site_Å": 0.16, "largest_move_of_a_host_atom_Å": 0.16, "the_cell's_moment_μB": 3, "moment_on_the_guest_μB": 2.73, "highest_filled_orbital": {"eV": -0.13, "percent_on_the_guest": 35}, "lowest_empty_orbital": {"eV": 3.18, "percent_on_the_guest": 2}}}}, "DD-RSH-CAM": {"moments_and_shares": "Hirshfeld's and Voronoi's, in our DFT code", "nearest_atoms_of_the_replaced_atom_Å": {"O": [1.71, 1.98, 1.98, 1.98, 1.98]}, "by_charge": {"+1": {"nearest_atoms_Å": {"O": [1.55, 1.87, 1.87, 1.88, 1.88]}, "guest_off_its_site_Å": 0.05, "largest_move_of_a_host_atom_Å": 0.21, "the_cell's_moment_μB": 1, "moment_on_the_guest_μB": 1.25, "highest_filled_orbital": {"eV": -0.48, "percent_on_the_guest": 0}, "lowest_empty_orbital": {"eV": 2.32, "percent_on_the_guest": 57}}, "0": {"nearest_atoms_Å": {"O": [1.66, 1.9, 1.91, 1.99, 1.99]}, "guest_off_its_site_Å": 0.06, "largest_move_of_a_host_atom_Å": 0.11, "the_cell's_moment_μB": 2, "moment_on_the_guest_μB": 2.05, "highest_filled_orbital": {"eV": -0.51, "percent_on_the_guest": 1}, "lowest_empty_orbital": {"eV": 2.83, "percent_on_the_guest": 58}}, "-1": {"nearest_atoms_Å": {"O": [1.88, 2.0, 2.01, 2.01, 2.01]}, "guest_off_its_site_Å": 0.13, "largest_move_of_a_host_atom_Å": 0.16, "the_cell's_moment_μB": 3, "moment_on_the_guest_μB": 2.79, "highest_filled_orbital": {"eV": -0.5, "percent_on_the_guest": 1}, "lowest_empty_orbital": {"eV": 3.92, "percent_on_the_guest": 1}}}}}, "structure": {"host": {"relaxed_in": "r²SCAN", "relaxed_by": "our DFT code", "cell": {"a": 3.842, "c": 4.483}, "sites": [["Pb", "1a", 0, 0, 0], ["Ti", "1b", 0.5, 0.5, 0.4515], ["O", "1b", 0.5, 0.5, 0.8398], ["O", "2c", 0.5, 0, 0.3487]], "starting_structure": "a measured one from the Crystallography Open Database"}, "defect_in_r²SCAN": {"supercell_vectors_Å": [[7.685, -3.842, 4.483], [3.842, 7.685, -4.483], [-3.842, 7.685, 4.483]], "the_16_nearest_atoms_from_the_guest_by_charge_Å": {"+2": [["O", 0.01, 0.01, 1.61], ["O", 1.78, 0.0, -0.4], ["O", 0.0, -1.78, -0.4], ["O", -1.78, 0.0, -0.4], ["O", -0.01, 1.78, -0.41], ["O", 0.01, 0.0, -2.69], ["Pb", 1.92, 1.92, -2.01], ["Pb", -1.93, -1.93, -2.02], ["Pb", 1.93, -1.93, -2.02], ["Pb", -1.93, 1.94, -2.03], ["Pb", 1.95, 1.95, 2.52], ["Pb", -1.95, -1.95, 2.53], ["Pb", -1.96, 1.95, 2.53], ["Pb", 1.95, -1.95, 2.53], ["Ti", -0.02, 3.86, 0.06], ["Ti", 0.0, -3.86, 0.07]], "+1": [["O", 0.0, 0.0, 1.6], ["O", 1.82, 0.0, -0.45], ["O", 0.0, -1.83, -0.45], ["O", -0.01, 1.83, -0.45], ["O", -1.83, 0.0, -0.45], ["O", 0.01, 0.0, -2.75], ["Pb", 1.91, 1.91, -2.04], ["Pb", -1.91, -1.91, -2.04], ["Pb", 1.91, -1.91, -2.05], ["Pb", -1.91, 1.92, -2.05], ["Pb", 1.95, 1.95, 2.47], ["Pb", -1.96, 1.96, 2.48], ["Pb", 1.96, -1.96, 2.48], ["Pb", -1.96, -1.96, 2.48], ["Ti", 0.0, -3.83, 0.02], ["Ti", -3.83, -0.01, 0.01]], "0": [["O", 0.0, 0.0, 1.71], ["O", 1.85, 0.0, -0.4], ["O", -1.84, 0.0, -0.41], ["O", 0.0, 1.94, -0.34], ["O", 0.0, -1.94, -0.34], ["O", 0.0, -0.01, -2.64], ["Pb", -1.89, -1.94, -1.95], ["Pb", 1.89, 1.94, -1.95], ["Pb", 1.9, -1.94, -1.95], ["Pb", -1.9, 1.94, -1.96], ["Pb", 1.9, 1.92, 2.52], ["Pb", 1.91, -1.92, 2.51], ["Pb", -1.91, 1.91, 2.53], ["Pb", -1.92, -1.92, 2.53], ["Ti", 3.82, 0.0, 0.06], ["Ti", -3.82, 0.0, 0.04]], "-1": [["O", 0.02, 0.0, 1.88], ["O", 1.96, -0.01, -0.29], ["O", -1.96, 0.0, -0.29], ["O", 0.0, 1.96, -0.29], ["O", 0.0, -1.97, -0.29], ["O", -0.01, -0.01, -2.48], ["Pb", -1.93, -1.93, -1.83], ["Pb", -1.94, 1.93, -1.84], ["Pb", 1.92, 1.94, -1.85], ["Pb", 1.92, -1.95, -1.85], ["Pb", 1.83, -1.83, 2.52], ["Pb", 1.84, 1.84, 2.54], ["Pb", -1.85, 1.84, 2.54], ["Pb", -1.85, -1.84, 2.53], ["Ti", 3.83, 0.0, 0.16], ["Ti", -3.85, 0.02, 0.14]]}}}, "notes": {"on all the methods": ["Charges from +2 to −1 were calculated, in a supercell of 60 atoms whose images lie 9.7 Å apart. There, at one mean-value k-point, away from Γ, VASP relaxed 42 defect structures with PBEsol, and then, with r²SCAN, the best at each charge that the defect held. A relaxation stops, often at its first step in the second functional, once it is predicted to gain under 4 meV more in the first or 8 meV in the second (16 after its first step), and that gain is counted. One that runs out of steps may have up to 50 meV left. The size correction (after Kumagai and Oba) uses a static permittivity of 17 to 52 by axis. Of the structures in PBEsol, 16 began from random distortions, at charges of +2, +1, 0 and −1. Where PBEsol left other forms near the best there, the lowest few were relaxed in r²SCAN too. That stage found no clearly lower state that is counted.", "Only the nearest neighbours are listed, so longer bonds may be left out.", "Every value leaves out spin–orbit coupling, which in r²SCAN narrows the host's gap by 0.02 eV (1%).", "The host was relaxed with its symmetry kept. On a coarser k-mesh that both codes took, VASP's gap with the supercell's PAW files differs from our DFT code's in HSE06 by −0.065 eV (−2.1%), and in DD-RSH-CAM by −0.062 eV (−1.7%). The conduction-band bottom is set by our DFT code's gap, so depths below it from VASP's cells would change by as much against VASP's own.", "DD-RSH-CAM's share of exact exchange comes from the electronic permittivity in r²SCAN, and wasn't made self-consistent. Fitted to the screening in the random-phase approximation on r²SCAN's bands, its inverse range is 1.40 Å⁻¹.", "The search can still miss a lower structure. In 91 settled defects of a random sample, twelve further random starting structures at each charge that they held lowered the least energy at some Fermi level by over 0.1 eV in 11, in r²SCAN's first supercell. The median of those falls was 0.4 eV (17% of the gap), and the largest 1.9 eV. Counting unstable charges too, 27 of 424 states fell by over 0.1 eV. This record's values include no such further random structures.", "To scale any error here, 0.1 eV is 3.3% of this crystal's gap in HSE06. The tests and other runs of ours that the methods' notes cite mostly used earlier builds of the programs."], "on r²SCAN": ["Aligned by the mean electrostatic potential, HSE06's valence-band top lies 0.37 eV below r²SCAN's, and its conduction-band bottom 0.55 eV above r²SCAN's, whose gap is 2.14 eV with the supercell's settings. Unless it is said below, a deep level stays put while those edges move, so its depth changes by that edge's shift.", "With r²SCAN, VASP also relaxed the states that are stable or nearly so in a larger supercell, of 115 atoms whose images lie 12.2 Å apart, and corrected them likewise. That changed their energies by +0.04 eV at +2, +0.01 eV at +1, +0.02 eV at 0 and +0.04 eV at −1. The results include those changes, while the structures and the relaxation that follows a capture are the first cell's. Any other charge takes the change of the nearest one that was repeated. Counting from the valence-band top, the first cell alone gave (+2/+1) at 0.26 eV; (+1/0) at 0.93 eV; (0/−1) at 1.30 eV.", "At a charge of +2, it has 5 O at 1.61 to 1.83 Å, where Ti had 5 O at 1.74 to 1.98 Å. At a charge of +1, with one unpaired electron and 84% of the atoms' spin on one Cr, it has 5 O at 1.60 to 1.88 Å, where Ti had 5 O at 1.74 to 1.98 Å. At a charge of 0, with two unpaired electrons and 90% of the atoms' spin on one Cr, it has 5 O at 1.71 to 1.97 Å, where Ti had 5 O at 1.74 to 1.98 Å. At a charge of −1, with three unpaired electrons and 95% of the atoms' spin on one Cr, it has 5 O at 1.88 to 1.99 Å, where Ti had 5 O at 1.74 to 1.98 Å.", "At a charge of 0 the defect can capture an electron from the conduction-band bottom, which frees 1.73 eV. The atoms then move, by 4.2 amu^½ Å in mass-weighted distance, and give 1.02 eV to phonons, so the emission peaks at 0.71 eV. Of that relaxation, 0.31 eV is the correction for the cell's size, mostly for the ions' polarisation beyond it. The motion and its forces are only those within the cell. The two states' parabolas cross 0.12 eV up, which is the classical barrier to capture without light. Any error in HSE06's gap passes into these energies. With the atoms held, the captured electron's level lies near its band as the supercell's own run has that, which needn't be at the edge from which these energies count. So it may be mixed with that band's states, which would weaken the forces, and the phonons' energy, the Huang–Rhys factor and any emission's width aren't settled. This isn't the light of a transition within Cr's own d or f shells, which wasn't calculated. In our tests of an earlier version of this method in GaN, emission peaks were 0.15 to 0.9 eV too low, or 4 to 26% of its gap.", "Where Cr has a partly filled d or f shell, its levels are less sure, since r²SCAN misplaces such a shell. That near the valence-band top, and at so high a charge, (+2/+1) may not lie in the gap at all, given the error of the correction for the cell's size. The search stops at a charge of −1, though the defect may have room for more electrons. So a level may be missing, and the formation energy too high where the Fermi level is high. Runs beyond it were made, but some didn't settle or moved atoms too far out for this cell.", "These numbers aren't settled, and are only for information. In mid-gap the formation energy came out at 0.47 eV.", "O₂ is taken as no richer than at 1000 K and 1 bar, and all else is at 0 K. With the Fermi level less than 0.27 eV above the valence-band top, or less than 1.06 eV below the conduction-band bottom, its energy is below zero, so it would form until it had pushed the Fermi level back.", "The level (+2/+1) lies inside r²SCAN's own valence band, and would leave the gap if it moved with that edge to HSE06's. In such a compound of Pb and Ti, HSE06's gap may be too wide as well as too narrow, and the levels' depths err with it. The edges' error also passes into the formation energies of charged states, and of those with a shallow or localised carrier.", "The chemical potentials rest on energies at 0 K in r²SCAN, by our DFT code, of the elements, the host and any competing phases, each relaxed within its symmetry and searched for lower magnetic states in small cells. Those phases were picked from lists of known and predicted crystals by earlier calculations and learned potentials' estimates, so one may have been missed. Unmeasured cells that seem to be only the host with a little of the guest weren't counted."], "on HSE06": ["Our DFT code then relaxed the perfect cell and four of the defect's structures in HSE06, on the same lattice. The perfect cell's atoms moved by up to 0.04 Å, which gained 0.22 eV, and the defect's structures were given the same moves beforehand. The valence-band top and the gap of 3.12 eV are HSE06's by our DFT code for the crystal's own cell, whose atoms were relaxed likewise, but on a k-mesh and with its symmetry kept. That widened the gap by 0.06 eV.", "At each structure's end our DFT code searched for a lower electronic state, with the net spin free. The atoms were held in that search, so it can miss a state that is lower only once they have moved. For the states that count it found none more than 0.03 eV lower.", "With r²SCAN, VASP also relaxed the states that are stable or nearly so in a larger supercell, of 115 atoms whose images lie 12.2 Å apart, and corrected them likewise. That changed their energies by +0.04 eV at +2, +0.01 eV at +1, +0.02 eV at 0 and +0.04 eV at −1. HSE06 wasn't run in that cell, and its energies at those charges are given the same changes. Any other charge takes the change of the nearest one that was repeated.", "As the Fermi level rises through the gap, the defect's charge goes from +1 to 0, then −1. (+1/0) lies 0.57 eV above the valence-band top and 2.54 eV below the conduction-band bottom. (0/−1) lies 1.04 eV above the valence-band top and 2.07 eV below the conduction-band bottom.", "Counting from the valence-band top, the study from r²SCAN's energies, in HSE06's gap of 3.06 eV on r²SCAN's structure, has (+2/+1) at 0.23 eV; (+1/0) at 0.94 eV; (0/−1) at 1.33 eV.", "At a charge of +1, with one unpaired electron and 81% of the atoms' spin on one Cr, it has 5 O at 1.57 to 1.88 Å, where Ti had 5 O at 1.70 to 1.98 Å. At a charge of 0, with two unpaired electrons and 92% of the atoms' spin on one Cr, it has 5 O at 1.67 to 1.99 Å, where Ti had 5 O at 1.70 to 1.98 Å. At a charge of −1, with three unpaired electrons and 91% of the atoms' spin on one Cr, it has 5 O at 1.87 to 2.00 Å, where Ti had 5 O at 1.70 to 1.98 Å.", "The defect's own relaxation in HSE06 gained 0.03 eV at +2, 0.01 eV at +1, 0.01 eV at 0 and 0.02 eV at −1.", "At a charge of 0 the defect can capture an electron from the conduction-band bottom, which frees 2.07 eV. The atoms then move, by 4.2 amu^½ Å in mass-weighted distance, and give 1.25 eV to phonons, so the emission peaks at 0.83 eV. Of that relaxation, 0.33 eV is the correction for the cell's size, mostly for the ions' polarisation beyond it. The motion and its forces are only those within the cell. By the forces that set off that motion, the phonons' mean energy is 84 meV. That makes the band 0.76 eV wide at half its height in the cold, and 0.79 eV at 300 K. The two states' parabolas cross 0.14 eV up, which is the classical barrier to capture without light. Any error in HSE06's gap passes into these energies. Stiff modes rule the phonons' mean energy, and far softer ones the atoms' motion, so that Huang–Rhys factor can't be trusted. This isn't the light of a transition within Cr's own d or f shells, which wasn't calculated. This hybrid's light, as it's calculated here, wasn't checked against measurement.", "Where Cr has a partly filled d or f shell, its levels are less sure, since its starting structures and spins come from semilocal functionals, and a hybrid too can misplace such a shell. The search stops at a charge of −1, though the defect may have room for more electrons. So a level may be missing where the Fermi level is high. Runs beyond it were made, but some didn't settle or moved atoms too far out for this cell.", "In such a compound of Pb and Ti, HSE06's gap may be too wide as well as too narrow, and the levels' depths err with it."], "on DD-RSH-CAM": ["Our DFT code then relaxed the perfect cell and four of the defect's structures in DD-RSH-CAM, on the same lattice. The perfect cell's atoms moved by up to 0.05 Å, which gained 0.43 eV, and the defect's structures were given the same moves beforehand. The valence-band top and the gap of 3.86 eV are DD-RSH-CAM's by our DFT code for the crystal's own cell, whose atoms were relaxed likewise, but on a k-mesh and with its symmetry kept. That widened the gap by 0.10 eV. DD-RSH-CAM's share of exact exchange falls from 100% at short range to 17% at long range, which is the inverse of the crystal's electronic permittivity, and is half way between at 0.3 Å. Where a band edge is made of d levels whose shell isn't full, DD-RSH-CAM's gap can be far too wide: by 1 to 3 eV in the monoxides from MnO to NiO (Liu et al., 2020, J. Phys.: Condens. Matter 32, 015502). In our tests it is 0.7 eV too wide in TiO₂, whose shell is empty, and in LiCoO₂, whose cobalt has no moment, it is 6.5 eV where HSE06 gives 4.2.", "At each structure's end our DFT code searched for a lower electronic state, with the net spin free. The atoms were held in that search, so it can miss a state that is lower only once they have moved. At a charge of +2 it found a state 0.31 eV lower, with a net moment of 0.0 μB, which isn't counted, since a carrier is in a band or a wide orbital there, which gains too much by exchange with itself in so small a cell.", "With r²SCAN, VASP also relaxed the states that are stable or nearly so in a larger supercell, of 115 atoms whose images lie 12.2 Å apart, and corrected them likewise. That changed their energies by +0.04 eV at +2, +0.01 eV at +1, +0.02 eV at 0 and +0.04 eV at −1. DD-RSH-CAM wasn't run in that cell, and its energies at those charges are given the same changes. Any other charge takes the change of the nearest one that was repeated.", "As the Fermi level rises through the gap, the defect's charge goes from +1 to 0, then −1. (+1/0) lies 0.08 eV above the valence-band top and 3.78 eV below the conduction-band bottom. (0/−1) lies 0.62 eV above the valence-band top and 3.24 eV below the conduction-band bottom.", "Counting from the valence-band top, the study from r²SCAN's energies, in HSE06's gap of 3.1 eV, has (+2/+1) at 0.23 eV; (+1/0) at 0.94 eV; (0/−1) at 1.33 eV. That puts (+2/+1) 2.83 eV, (+1/0) 2.12 eV and (0/−1) 1.73 eV below HSE06's conduction-band bottom.", "At a charge of +1, with one unpaired electron and 78% of the atoms' spin on one Cr, it has 5 O at 1.55 to 1.88 Å, where Ti had 5 O at 1.69 to 1.98 Å. At a charge of 0, with two unpaired electrons and 89% of the atoms' spin on one Cr, it has 5 O at 1.66 to 1.99 Å, where Ti had 5 O at 1.69 to 1.98 Å. At a charge of −1, with three unpaired electrons and 93% of the atoms' spin on one Cr, it has 5 O at 1.88 to 2.01 Å, where Ti had 5 O at 1.69 to 1.98 Å.", "The defect's own relaxation in DD-RSH-CAM gained 0.08 eV at +2, 0.02 eV at +1, 0.01 eV at 0 and 0.05 eV at −1.", "At a charge of 0 the defect can capture an electron from the conduction-band bottom, which frees 3.24 eV. The atoms then move, by 4.3 amu^½ Å in mass-weighted distance, and give 1.40 eV to phonons, so the emission peaks at 1.84 eV. Of that relaxation, 0.36 eV is the correction for the cell's size, mostly for the ions' polarisation beyond it. The motion and its forces are only those within the cell. By the forces that set off that motion, the phonons' mean energy is 88 meV. That makes the band 0.83 eV wide at half its height in the cold, and 0.85 eV at 300 K. The two states' parabolas cross 0.60 eV up, which is the classical barrier to capture without light. Any error in DD-RSH-CAM's gap passes into these energies. Stiff modes rule the phonons' mean energy, and far softer ones the atoms' motion, so that Huang–Rhys factor can't be trusted. This isn't the light of a transition within Cr's own d or f shells, which wasn't calculated. This hybrid's light, as it's calculated here, wasn't checked against measurement.", "Where Cr has a partly filled d or f shell, its levels are less sure, since its starting structures and spins come from semilocal functionals, and a hybrid too can misplace such a shell. The search stops at a charge of −1, though the defect may have room for more electrons. So a level may be missing where the Fermi level is high. Runs beyond it were made, but some didn't settle or moved atoms too far out for this cell.", "The level (+1/0) lies so near the valence-band top that the charge +1 may not be stable."]}, "run_times": ["HSE06 single point, with a search for lower states, in our DFT code, 2 runs (60 atoms): 396 to 399 s each on 8 vCPUs (AMD EPYC, Intel Xeon).", "HSE06 relaxation, with a search for lower states, in our DFT code, 5 runs (60 atoms): 192 to 1,046 s each on 8 vCPUs (AMD EPYC, Intel Xeon).", "HSE06 band edges of the host in our DFT code (5 atoms): 8 s on 16 vCPUs (AMD EPYC).", "HSE06 relaxation of the host's own cell in our DFT code (5 atoms): 46 s on 8 vCPUs (Intel Xeon).", "HSE06 band edges of the host in our DFT code (5 atoms): 23 s on 8 vCPUs (Intel Xeon).", "DD-RSH-CAM single point, with a search for lower states, in our DFT code, 2 runs (60 atoms): 433 to 629 s each on 8 vCPUs (AMD EPYC, Intel Xeon).", "DD-RSH-CAM relaxation, with a search for lower states, in our DFT code, 5 runs (60 atoms): 430 to 2,057 s each on 8 vCPUs (AMD EPYC, Intel Xeon).", "DD-RSH-CAM band edges of the host in our DFT code (5 atoms): 13 s on 16 vCPUs (AMD EPYC).", "DD-RSH-CAM relaxation of the host's own cell in our DFT code (5 atoms): 74 s on 8 vCPUs (Intel Xeon).", "DD-RSH-CAM band edges of the host in our DFT code (5 atoms): 29 s on 8 vCPUs (AMD EPYC).", "HSE06 single point of a reference in our DFT code, 2 runs (2 atoms): 29 to 37 s each on 8 vCPUs (AMD EPYC).", "r²SCAN single point, with a search for lower states, in our DFT code, 5 runs (60 atoms): 57 to 105 s each on 8 vCPUs (AMD EPYC, Intel Xeon).", "r²SCAN single point of a reference in our DFT code, 2 runs (2 atoms): 6 to 8 s each on 8 vCPUs (AMD EPYC).", "G₀W₀ of the host in our DFT code (5 atoms): 7 s on 16 vCPUs (AMD EPYC).", "G₀W₀ of a doped supercell in our DFT code (60 atoms): 100 s on 16 vCPUs (Intel Xeon)."]}